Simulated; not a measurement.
{"property": "hyperfine couplings of a paramagnetic defect, as ESR and ENDOR would see them", "host": "silicon", "formula": "Si", "defect": "Zn on a site of Si next to an interstitial Co", "symbol": "Zn_Si–Co_i", "charge": -1, "spin_S": "1", "method": "Every coupling is calculated by DFT, and not measured, in the plane-wave PAW program VASP 6.6.1 (a patched build), with the tensors as in Szász, Hornos, Marsman and Gali (Phys. Rev. B 88, 075202). Each is under its method's name: the screened hybrid HSE06; DD-PBE0, an unscreened hybrid with a share of 1/ε∞ = 0.089 of exact exchange (with ε∞ from HSE06 in our DFT code); the meta-GGA r²SCAN; or the GGA PBEsol. With less exact exchange a trapped carrier tends to spread further. The cell has 216 sites, on r²SCAN's lattice from our DFT code, with the Γ point alone, a cutoff of 400 eV and the PAW files Co_pv, Si_GW and Zn_GW. The starting structure and the spin came from an earlier search over sites, shapes and spins, in r²SCAN and HSE06 in our DFT code. HSE06 relaxed it at that spin, aiming at forces under 0.05 eV/Å. Each method was then made self-consistent at that one structure and spin, from HSE06's orbitals. To show the one k-point's error, which is probably smaller in the hybrids, PBEsol was also run on a 2×2×2 Monkhorst–Pack mesh. The contact term includes VASP's perturbative term for the core's polarisation at Co, which VASP finds with a GGA's potential in every method. It leaves out the frozen core's polarisation at Si and Zn. No zero-field splitting is given, since this method can't give one for spins on heavier atoms or on separate anions. The calculation is scalar-relativistic, with no spin–orbit coupling, and so has no g shift and no orbital term. It has no vibrations either. Nuclear spins, moments and abundances are from EasySpin's table, after Stone (IAEA INDC(NDS)-0658 and 0650). For Zn the quadrupole moment is from Stone's later table (INDC(NDS)-0833).", "lab_check": "For transition-metal guests' own nuclei, the method missed its check against 28 measured couplings: HSE06's median error in a coupling's size was 39%, with 8 within 30%. DD-PBE0's was 39%, r²SCAN's 51% and PBEsol's 48%. Even the 16 d³ and d⁵ ions of V to Fe, which have little orbital moment, were all too small in size in HSE06, by 30 to 57%. The 5 d⁷ and d⁸ ions of Co, Ni and Cu, whose orbital term is left out, were all too large, by 15 to 216%. For nuclei other than transition-metal guests' own, the method passed its check against 73 measured couplings of 45 centres: HSE06's median error in a coupling's size was 7%, with 65 within 30%. DD-PBE0's was 7%, r²SCAN's 10% and PBEsol's 19%. HSE06's median error in 16 measured quadrupole couplings' sizes was 8%, and 58 of 71 centres had the point group of their source's model. Signs weren't checked, and many of the measured values were read from abstracts or from others' tables. Another 8 measured centres have no finished calculation.", "known_error": "In tests in HSE06 on a few centres, the largest coupling of the atom with the most spin changed by up to 7% in a cell twice as large (5 centres, in SiC, AlN, Si₃N₄ and HfO₂), by up to 3% with a higher cutoff and finer grids (9 centres), and by under 1% when relaxed further (10). In the first two of those tests, weaker couplings changed by up to 11% and 6%. All of those were at the Γ point. For five more centres in smaller cells of InGaZnO₄, In₂O₃ and ZnO, three of them at a mean-value point, the higher cutoff and finer grids changed none by over 4%. In narrower gaps the spin reaches further, and the errors are larger: for Se⁺ in Si, in PBEsol, 512 sites on a mesh changed the nearest Si's coupling by about 20%, and a weaker one by over a factor of two. Each PAW file was tested on a few small radicals or free ions, against all-electron X2C in PySCF in the same functional, with the coupling's operator by our own code. Each isotope below has VASP's error in a for the worst test with s-like spin, and for the worst with pure p or d spin, whose a comes from polarisation alone, where there was such a test. Those errors are percentages of the all-electron HSE06 value, and a positive one lies on the side away from zero. With p or d spin, much of r²SCAN's and PBEsol's difference from HSE06 in a is this error in the core's treatment, so b and the atoms' spins compare the functionals more fairly. The field gradients weren't tested in that way. Quadrupole couplings of B, Zn, Ga, Ge and In may be somewhat off. Searching 61 defects again, with three times the random moves, found a lower state at 7 of their 183 stable charges (4%).", "definitions": "Couplings are for H = S·A·I, with the state's whole spin S, and include the sign of the isotope's magnetic moment. The isotropic part a is the contact term. The axial part b is half of the dipolar principal value of largest size, so an axial tensor has a + 2b along its axis and a − b across it. At g = 2, 28.0 MHz splits a line by 1 mT. Vzz is the electric field gradient's principal value of largest size, and η is |Vxx − Vyy|/|Vzz|. In the methods other than HSE06, b and Vzz are from the principal values whose axes lie nearest to HSE06's. An atom's spin is the net spin, in electrons, of all the space that is nearer to it than to any other atom, so a vacancy's is shared among its neighbours. The parts by angular momentum are those within its PAW sphere, which misses much of a diffuse orbital and can take in some of a neighbour's. Places are in Å from the defect's middle. They and the axes are in the Cartesian frame of the primitive cell below. A small v is a vacancy.", "notes": ["Spin lies in the d shell of Co. Except in high-spin d⁵ and octahedral d³, the missing orbital term can change its couplings by up to a factor of three, or even their sign."], "structure_in_HSE06": {"in_words": "One Co lies between the sites, with 1 Zn at 2.40 Å and 9 Si at 2.48 to 2.78 Å. One Zn lies on a 4-fold site of Si, with 4 Si at 2.30 to 2.43 Å and 1 Co at 2.40 Å. Those two atoms are 2.40 Å apart.", "atoms_as_element_x_y_z_spin": ["Co 0.69 0.69 -0.69 1.79", "Zn -0.69 -0.69 0.69 0.04", "Si -2.02 -2.02 2.02 0.00", "Si 0.78 0.78 1.96 0.01", "Si 0.78 -1.96 -0.77 0.01", "Si -1.96 0.78 -0.77 0.01", "Si 2.16 -0.67 -2.15 0.01", "Si 2.16 2.16 0.67 0.01", "Si -0.67 2.16 -2.16 0.01", "Si 0.75 0.75 -3.47 -0.01", "Si 0.75 3.47 -0.75 -0.01", "Si 3.47 0.75 -0.75 -0.01"]}, "spin_on_all_atoms_by_element": {"HSE06": {"Co": 1.79, "Si": 0.17, "Zn": 0.04}, "DD-PBE0": {"Co": 1.54, "Si": 0.38, "Zn": 0.08}, "r²SCAN": {"Co": 1.59, "Si": 0.33, "Zn": 0.08}, "PBEsol": {"Co": 1.24, "Si": 0.65, "Zn": 0.12}, "PBEsol on the mesh": {"Co": 1.28, "Si": 0.62, "Zn": 0.1}}, "isotopes": {"⁵⁹Co": {"I": "7/2", "γ/2π_MHz/T": 10.077, "Q_barn": 0.42, "natural_abundance_percent": 100.0, "tests_on_radicals": {"with pure d spin": {"all_electron_a_in_HSE06_MHz": -307, "VASP's_error_percent": {"HSE06": 6, "r²SCAN": 34, "PBEsol": 7}}}}, "⁶⁷Zn": {"I": "5/2", "γ/2π_MHz/T": 2.669, "Q_barn": 0.122, "natural_abundance_percent": 4.1, "tests_on_radicals": {"with s-like spin": {"all_electron_a_in_HSE06_MHz": 577, "VASP's_error_percent": {"HSE06": -2, "r²SCAN": -1, "PBEsol": 0}}, "VASP's_error_in_b_in_HSE06_percent": 3}}, "²⁹Si": {"I": "1/2", "γ/2π_MHz/T": -8.465, "natural_abundance_percent": 4.6832, "tests_on_radicals": {"with s-like spin": {"all_electron_a_in_HSE06_MHz": -416, "VASP's_error_percent": {"HSE06": 1, "r²SCAN": -5, "PBEsol": 2}}, "with pure p spin": {"all_electron_a_in_HSE06_MHz": -145, "VASP's_error_percent": {"HSE06": 3, "r²SCAN": -15, "PBEsol": 8}}, "VASP's_error_in_b_in_HSE06_percent": -1}}}, "about_the_shells": "No symmetry was imposed on the runs. The approximate point group has those of the crystal's operations that keep the nearby atoms within 0.07 Å (0.2 Å in a flexible network, if its bonds match), and the main spins and their couplings within 15%, in HSE06 or on a mesh if one was run. Spins and tensors are averaged over it, since the supercell and its k-point often have less symmetry than the defect. Where they split like nuclei by more than that, the group found is too low. A shell is the nuclei of one element that lie about as far from the defect's middle and whose principal values match within about 5% of the largest, by symmetry or by chance. Its values are their mean, and its place, neighbours and axis are those of one of them. Only the defect's own atoms, those with the most spin and the most strongly coupled are given, and none that lies nearly as close to the defect's image in the next cell. The values are for one frozen structure, whose spin can be gathered on fewer atoms than ESR finds. A real centre that hops or tunnels between like distortions shows their average, and one on another of the host's sites may differ.", "approximate_point_group": "C3v", "shells": [{"nucleus": "⁵⁹Co", "count": 1, "role": "the defect's own and the one with the most spin in HSE06", "place_Å": "0.69 0.69 -0.69", "neighbours": "1 Zn at 2.40 Å and 9 Si at 2.48 to 2.78 Å", "spin_on_each_atom": {"HSE06": 1.788, "DD-PBE0": 1.54, "r²SCAN": 1.592, "PBEsol": 1.238, "PBEsol on the mesh": 1.28}, "spin_in_its_sphere_in_HSE06": {"s": 0.008, "p": 0.009, "d": 1.78}, "isotropic_a_MHz": {"HSE06": -129, "DD-PBE0": -116, "r²SCAN": -100, "PBEsol": -95.4, "PBEsol on the mesh": -93.1}, "core's_part_of_a_in_HSE06_MHz": -227, "axial_b_MHz": {"HSE06": 11.9, "DD-PBE0": 15.7, "r²SCAN": 10.8, "PBEsol": 16.9, "PBEsol on the mesh": 19.4}, "principal_values_in_HSE06_MHz": [-141, -141, -105], "axis_of_b_in_HSE06": "0.58 0.58 -0.58", "quadrupole_coupling_eQVzz/h_MHz": {"HSE06": 7.92, "DD-PBE0": 14.7, "r²SCAN": 5.17, "PBEsol": 17.0, "PBEsol on the mesh": 19.7}, "η_in_HSE06": 0.0}, {"nucleus": "⁶⁷Zn", "count": 1, "role": "the defect's own", "place_Å": "-0.69 -0.69 0.69", "from_the_nearest_atom_with_the_most_spin_Å": 2.4, "neighbours": "4 Si at 2.30 to 2.43 Å and 1 Co at 2.40 Å", "spin_on_each_atom": {"HSE06": 0.044, "DD-PBE0": 0.077, "r²SCAN": 0.075, "PBEsol": 0.115, "PBEsol on the mesh": 0.102}, "spin_in_its_sphere_in_HSE06": {"p": 0.022, "d": -0.004}, "isotropic_a_MHz": {"HSE06": -2.22, "DD-PBE0": -4.37, "r²SCAN": -2.81, "PBEsol": -4.9, "PBEsol on the mesh": -3.95}, "axial_b_MHz": {"HSE06": -0.96, "DD-PBE0": -1.8, "r²SCAN": -1.78, "PBEsol": -2.63, "PBEsol on the mesh": -2.34}, "principal_values_in_HSE06_MHz": [-4.15, -1.26, -1.26], "axis_of_b_in_HSE06": "0.58 0.58 -0.58", "quadrupole_coupling_eQVzz/h_MHz": {"HSE06": -18.9, "DD-PBE0": -21.3, "r²SCAN": -20.7, "PBEsol": -23.8, "PBEsol on the mesh": -22.8}, "η_in_HSE06": 0.0}, {"nucleus": "²⁹Si", "count": 3, "place_Å": "0.78 -1.96 -0.77", "from_the_nearest_atom_with_the_most_spin_Å": 2.65, "neighbours": "3 Si at 2.34 Å, 1 Zn at 2.43 Å and 1 Co at 2.65 Å", "spin_on_each_atom": {"HSE06": 0.007, "DD-PBE0": 0.036, "r²SCAN": 0.031, "PBEsol": 0.071, "PBEsol on the mesh": 0.06}, "spin_in_its_sphere_in_HSE06": {"s": 0.004, "d": 0.001}, "isotropic_a_MHz": {"HSE06": -20.3, "DD-PBE0": -30.1, "r²SCAN": -28.2, "PBEsol": -34.4, "PBEsol on the mesh": -35.7}, "axial_b_MHz": {"HSE06": -1.05, "DD-PBE0": -2.66, "r²SCAN": -2.37, "PBEsol": -4.67, "PBEsol on the mesh": -3.83}, "principal_values_in_HSE06_MHz": [-22.3, -19.4, -19.0], "axis_of_b_in_HSE06": "0.65 -0.41 -0.65"}, {"nucleus": "²⁹Si", "count": 3, "place_Å": "3.47 0.75 -0.75", "from_the_nearest_atom_with_the_most_spin_Å": 2.78, "neighbours": "4 Si at 2.36 to 2.39 Å and 1 Co at 2.78 Å", "spin_on_each_atom": {"HSE06": -0.006, "DD-PBE0": -0.001, "r²SCAN": -0.005, "PBEsol": 0.004, "PBEsol on the mesh": 0.005}, "spin_in_its_sphere_in_HSE06": {"s": 0.002, "p": -0.005, "d": 0.002}, "isotropic_a_MHz": {"HSE06": -11.9, "DD-PBE0": -12.9, "r²SCAN": -11.9, "PBEsol": -10.7, "PBEsol on the mesh": -12.8}, "axial_b_MHz": {"HSE06": -0.6, "DD-PBE0": -0.87, "r²SCAN": -0.8, "PBEsol": -0.94, "PBEsol on the mesh": -0.92}, "principal_values_in_HSE06_MHz": [-13.1, -11.7, -10.8], "axis_of_b_in_HSE06": "0.99 -0.09 0.09"}, {"nucleus": "²⁹Si", "count": 3, "place_Å": "2.16 -0.67 -2.15", "from_the_nearest_atom_with_the_most_spin_Å": 2.48, "neighbours": "4 Si at 2.34 to 2.39 Å and 1 Co at 2.48 Å", "spin_on_each_atom": {"HSE06": 0.013, "DD-PBE0": 0.013, "r²SCAN": 0.017, "PBEsol": 0.015, "PBEsol on the mesh": 0.013}, "spin_in_its_sphere_in_HSE06": {"s": 0.001, "p": 0.011, "d": -0.003}, "isotropic_a_MHz": {"HSE06": -5.55, "DD-PBE0": -3.45, "r²SCAN": -8.27, "PBEsol": -1.25, "PBEsol on the mesh": -2.04}, "axial_b_MHz": {"HSE06": -0.58, "DD-PBE0": -0.75, "r²SCAN": -0.86, "PBEsol": -0.61, "PBEsol on the mesh": -0.61}, "principal_values_in_HSE06_MHz": [-6.71, -5.44, -4.48]}, {"nucleus": "²⁹Si", "count": 6, "place_Å": "-0.58 -3.31 -2.12", "from_the_nearest_atom_with_the_most_spin_Å": 4.44, "neighbours": "4 Si at 2.34 to 2.37 Å", "spin_on_each_atom": {"HSE06": 0.007, "DD-PBE0": 0.013, "r²SCAN": 0.011, "PBEsol": 0.019, "PBEsol on the mesh": 0.017}, "spin_in_its_sphere_in_HSE06": {"s": 0.001, "p": 0.002}, "isotropic_a_MHz": {"PBEsol on the mesh": -8.35}, "axial_b_MHz": {"HSE06": -0.41, "DD-PBE0": -0.7, "r²SCAN": -0.65, "PBEsol": -1.03, "PBEsol on the mesh": -0.84}, "principal_values_in_HSE06_MHz": [-6.01, -4.94, -4.64], "axis_of_b_in_HSE06": "0.66 0.62 0.42"}, {"nucleus": "²⁹Si", "count": 3, "place_Å": "4.83 2.12 -2.12", "from_the_nearest_atom_with_the_most_spin_Å": 4.6, "neighbours": "4 Si at 2.35 to 2.36 Å", "spin_on_each_atom": {"HSE06": 0.007, "DD-PBE0": 0.008, "r²SCAN": 0.008, "PBEsol": 0.006, "PBEsol on the mesh": 0.008}, "spin_in_its_sphere_in_HSE06": {"s": 0.001, "p": 0.003}, "isotropic_a_MHz": {"HSE06": -4.66, "DD-PBE0": -3.95, "r²SCAN": -4.55, "PBEsol": -1.99, "PBEsol on the mesh": -3.88}, "axial_b_MHz": {"HSE06": -0.53, "DD-PBE0": -0.6, "r²SCAN": -0.61, "PBEsol": -0.54, "PBEsol on the mesh": -0.53}, "principal_values_in_HSE06_MHz": [-5.72, -4.22, -4.04], "axis_of_b_in_HSE06": "0.62 0.55 -0.55"}, {"nucleus": "²⁹Si", "count": 3, "place_Å": "-0.61 4.83 0.61", "from_the_nearest_atom_with_the_most_spin_Å": 4.53, "neighbours": "4 Si at 2.35 to 2.36 Å", "spin_on_each_atom": {"HSE06": 0.004, "DD-PBE0": 0.006, "r²SCAN": 0.005, "PBEsol": 0.005, "PBEsol on the mesh": 0.006}, "spin_in_its_sphere_in_HSE06": {"s": 0.001, "p": 0.002}, "isotropic_a_MHz": {"HSE06": -4.1, "DD-PBE0": -4.31, "r²SCAN": -4.51, "PBEsol": -3.83, "PBEsol on the mesh": -4.35}, "axial_b_MHz": {"HSE06": -0.41, "DD-PBE0": -0.5, "r²SCAN": -0.49, "PBEsol": -0.46, "PBEsol on the mesh": -0.48}, "principal_values_in_HSE06_MHz": [-4.91, -3.75, -3.63], "axis_of_b_in_HSE06": "-0.54 0.64 0.54"}], "agreement_between_methods": {"about": "Each is against HSE06. The overlap is 1 − Σ|s − s′|/Σ(|s| + |s′|) over all atoms, and is 1 where their spins are the same. The counts and the mean are over the shells above that have a principal value of 5 MHz or more in HSE06, and the mean is of the changes' sizes, in the principal value whose axis lies nearest to that of HSE06's largest.", "DD-PBE0": {"overlap_of_the_atoms'_spins": 0.88, "shells_with_the_same_sign_of_a": "6 of 6", "same_strongest_shell": true, "mean_change_in_the_largest_principal_value_percent": 23}, "r²SCAN": {"overlap_of_the_atoms'_spins": 0.9, "shells_with_the_same_sign_of_a": "6 of 6", "same_strongest_shell": true, "mean_change_in_the_largest_principal_value_percent": 25}, "PBEsol": {"overlap_of_the_atoms'_spins": 0.73, "shells_with_the_same_sign_of_a": "6 of 6", "same_strongest_shell": true, "mean_change_in_the_largest_principal_value_percent": 44}}, "host_crystal": {"space_group": "Fd-3m", "primitive_cell_Å": ["0.0000 2.7221 -2.7221", "-2.7221 -2.7221 0.0000", "0.0000 2.7221 2.7221"], "supercell_matrix": [[-3, -6, -3], [-3, 0, 3], [-3, 0, -3]], "nearest_image_Å": 16.3}, "run_times": ["a rough start in PBEsol or PBEsol+U, an HSE06 relaxation, and the couplings in HSE06 and then in the three other methods, and in PBEsol on a mesh, in VASP (217 atoms): 6,341 s on 32 vCPUs (AMD EPYC)."]}